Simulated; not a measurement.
{"step": "HCOOH* → HCO* + OH*", "covered_by": "(Cp)*, 3 in the cell, or 1.9 a nm²", "abbreviations": {"Cp": "cyclopentadienyl, C5H5"}, "face": "Ir(111)", "about": "Part of a network of reactions for the thermal atomic layer deposition of Ir on itself. The slab was cut from the crystal at rev-vdW-DF2's lattice (a = 3.859 Å), and is 11.1 Å thick, with its lowest 67% of atoms held. In rev-vdW-DF2's tests of this slab with Cl, CO and an adatom, a finer k-mesh than the energies' moved an energy of adsorption by up to 0.02 eV (1.0%), a wider cell (where the site was the same) by 0.05 eV (2.3%), and more held layers by 0.06 eV (2.9%), where the percentages are of those energies' mean size.", "method": "Plane-wave PAW DFT in our DFT code. rev-vdW-DF2 made the structures and vibrations, from starts that learned potentials proposed, and r²SCAN+rVV10, optB88-vdW and RPBE are single points on those structures. optB88-vdW is close kin to rev-vdW-DF2, so their agreement shows little. RPBE has no dispersion, so it binds large fragments too weakly, to the slab and to each other. A star marks what is adsorbed. Energies are electronic, with no zero-point energy unless they say so. PET-MAD ran with D3 dispersion. The slab is Ir150, with its lowest 100 atoms held, in a cell of 1.61 nm² by 27.5 Å, with a dipole correction. Its k-mesh is 2×2 shifted for structures and 3×3 shifted for energies, which are extrapolated from a Gaussian smearing of 0.2 eV. Each energy had a search for lower electronic states. rev-vdW-DF2's also tested for a magnet, and the other methods have spin only where it found one. In a bond or a structure the slab's atoms are marked (s) and the layer's (l), and z is from the slab's highest atom under the layer alone. Atoms count as bonded within 1.22 times the sum of their covalent radii plus 0.1 Å, and hollows of different stacking aren't told apart. Wavenumbers are with the slab held still, so by the reduced mass the stretch of a bond to one of its atoms is too low, by up to about half where that atom is much the lighter. The layer is held still too, so the stretch of a heavy atom's bond to one of its light atoms can be several times too low. The layer's copies are spectators, and whatever the equation names is added to them. Every structure has that same count, which stay whole on the slab but are arranged anew, and its energy is taken against the layer alone, as its own search arranged it, which needn't be the lowest way. What is added can squeeze the spectators into the rest of a small cell, which can cost more than on a wide face at this coverage. Only a metal atom that is added, bare or in a complex, may bond to spectators, and not if one of its ligands is their like. Any other bond to one counts as another species, and so as another step. Whether such a layer would form, or last at a process's temperature, isn't tested here. Each reactant and product is at its lowest found, in a cell of its own with the whole layer.", "the_layer_alone_in_rev-vdW-DF2": {"copies_by_their_bonds": {"C to 1 Ir (×5)": 3}}, "search": "The learned potential PET-MAD began 18 scans and 40 guesses with the bonds half made, tried tops in 64 further arrangements of the spectators, and refined the lowest. DFT tried 3 of its lowest paths, and a lower one may exist. Moves between sites, of the spectators too, are taken to be faster than the step.", "known_errors": ["Against 15 barriers of small molecules on Ru, Rh, Ir and NiAl, derived from measurements (three are those of functionals that match molecular beams, one of them RPBE), the mean absolute error was 0.41 eV (46% of the mean size) in rev-vdW-DF2, 0.50 (55%) in r²SCAN+rVV10, 0.35 (39%) in optB88-vdW and 0.16 (18%) in RPBE. On average rev-vdW-DF2 put the 7 from the gas 0.56 eV (77%) too low, the 5 splittings on the surface 0.29 eV (31%) too low and the 3 recombinations 0.28 eV (22%) too high. In rev-vdW-DF2, 29 differences between them of over 0.2 eV (0.87 on average) were 58% off, and 86% had the right sign. So rev-vdW-DF2 missed our pass mark (0.2 eV and 25%, with differences under 50% off and 85% right in sign). RPBE met it. Trends between faces are barely tested. No measured case had a halogen, a precursor or a large ligand, or was on Mo or a silicide.", "That check is of clean faces. Among spectators only two values were checked, water's binding among O on Ru and CO's barrier to burning among O on Rh (with 0.44 of a layer, against the measured 0.5), and the mean absolute error was 0.18 eV (20% of the mean size) in rev-vdW-DF2, 0.33 (37%) in r²SCAN+rVV10, 0.18 (21%) in optB88-vdW and 0.27 (30%) in RPBE. These are too few for a pass.", "A lower arrangement may exist. A fragment that is no step's reactant has seldom had such a start.", "Of 161 random states and tops on covered faces, a search twice as long from another seed found one lower by over 0.1 eV for 29 (18%), by 1.12 eV at most, and only a higher one for 25. It found one for 1 of the 2 that had none.", "In 14 random cases with no spin in the narrower cells, VASP's r²SCAN+rVV10 gave the saddles' heights over their two ends within 0.008 eV of this program's on average (1.0% of their mean size), and 0.04 eV at worst."], "outcome": "The top is a saddle that was converged on DFT's forces, with a negative curvature along its mode. DFT relaxations from its two sides gave the structures before and after it. Those could stop at 0.05 eV/Å, so either may be a shelf and no true minimum.", "top_above_the_reactants_eV": {"covered": {"rev-vdW-DF2": 0.29, "r²SCAN+rVV10": 0.22, "optB88-vdW": 0.27, "RPBE": 0.45, "range": "0.23 eV, 75% of their mean size (0.07 eV without RPBE)"}, "clean": {"rev-vdW-DF2": 0.39, "r²SCAN+rVV10": 0.32, "optB88-vdW": 0.39, "RPBE": 0.68}}, "top_above_the_free_molecule_eV": {"covered": {"rev-vdW-DF2": -0.31, "r²SCAN+rVV10": -0.59, "optB88-vdW": -0.35, "RPBE": 0.74, "range": "1.33 eV, 267% of their mean size (0.28 eV without RPBE)", "signs": "differ, but only by RPBE's"}, "clean": {"rev-vdW-DF2": -0.35, "r²SCAN+rVV10": -0.65, "optB88-vdW": -0.37, "RPBE": 0.62}}, "top_above_the_products_eV": {"covered": {"rev-vdW-DF2": 0.31, "r²SCAN+rVV10": 0.34, "optB88-vdW": 0.31, "RPBE": 0.32, "range": "0.03 eV, 9% of their mean size (0.03 eV without RPBE)"}, "clean": {"rev-vdW-DF2": 0.27, "r²SCAN+rVV10": 0.32, "optB88-vdW": 0.27, "RPBE": 0.3}}, "reaction_energy_eV": {"covered": {"rev-vdW-DF2": -0.02, "r²SCAN+rVV10": -0.12, "optB88-vdW": -0.04, "RPBE": 0.13, "range": "0.25 eV, of values near zero (0.10 eV without RPBE)", "signs": "differ, but only by RPBE's"}, "clean": {"rev-vdW-DF2": 0.11, "r²SCAN+rVV10": 0.0, "optB88-vdW": 0.12, "RPBE": 0.38}}, "rise_of_the_top_from_the_clean_face_eV": {"rev-vdW-DF2": 0.05, "r²SCAN+rVV10": 0.05, "optB88-vdW": 0.01, "RPBE": 0.12, "range": "0.11 eV, of values near zero (0.04 eV without RPBE)", "signs": "too near zero to tell"}, "rates": {"about": "By transition-state theory, at kT/h over the highest in free energy of the top and the two sides, with no tunnelling, diffusion or count of equivalent paths. Where two fragments meet, a constant is per site, and is to be multiplied by both coverages. The adsorbate's atoms vibrate harmonically on a rigid slab, with imaginary modes and those under 50 cm⁻¹ raised to that, which understates the entropy of what is loosely bound. They leave out the layer's own vibrations and the entropy of its arrangements.", "°C": [200, 300, 400], "forward": {"rev-vdW-DF2_zero_point_change_to_the_top_eV": -0.02, "rev-vdW-DF2_prefactor_over_the_top_at_300_°C_per_s": "3.2e+11", "log10_rate_constant_per_s": {"rev-vdW-DF2": [8.7, 9.2, 9.5], "r²SCAN+rVV10": [9.3, 9.7, 10.0], "optB88-vdW": [8.8, 9.3, 9.7], "RPBE": [6.9, 7.7, 8.3], "range": [2.4, 2.0, 1.7], "range_without_RPBE": [0.6, 0.5, 0.5]}}, "backward": {"rev-vdW-DF2_zero_point_change_to_the_top_eV": 0.03, "rev-vdW-DF2_prefactor_over_the_top_at_300_°C_per_s": "1.2e+12", "log10_rate_constant_per_s": {"rev-vdW-DF2": [8.5, 9.1, 9.5], "r²SCAN+rVV10": [8.2, 8.8, 9.3], "optB88-vdW": [8.5, 9.1, 9.5], "RPBE": [8.4, 9.0, 9.5], "range": [0.3, 0.3, 0.2], "range_without_RPBE": [0.3, 0.3, 0.2]}}, "from_the_gas": {"about": "Of an ideal gas that is trapped at every collision, and then either leaves or takes this step, on 15 sites a nm². It assumes a free way to where the path begins, which may be a ready hole in the layer, so the real chance may be orders of magnitude lower.", "collisions_per_site_and_s_at_10_Pa": [12000.0, 11000.0, 10000.0], "log10_chance_per_collision_if_the_way_in_is_free": {"rev-vdW-DF2": [-1.8, -2.3, -2.6], "r²SCAN+rVV10": [0.0, -0.2, -0.6], "optB88-vdW": [-1.3, -1.9, -2.2], "RPBE": [-12.9, -11.5, -10.4], "range": [12.9, 11.3, 9.8], "range_without_RPBE": [1.8, 2.1, 2.0]}}}, "in_rev-vdW-DF2": {"apart": {"HCOOH*": "O to 1 Ir", "HCO*": "C to 1 Ir; O to 1 Ir", "OH*": "O to 1 Ir"}, "along_the_path": {"before": {"eV_against_the_top_on_the_structures_mesh": -0.08, "parting_C2–O4_Å": 1.55, "bonded": "O to 1 Ir (×2); C to 1 Ir"}, "top": {"eV_against_the_top_on_the_structures_mesh": 0.0, "parting_C2–O4_Å": 1.91, "bonded": "O to 1 Ir (×2); C to 1 Ir"}, "after": {"eV_against_the_top_on_the_structures_mesh": -0.19, "parting_C2–O4_Å": 2.85, "bonded": "O to 1 Ir (×2); C to 1 Ir"}}, "at_the_top": {"bonds_to_the_slab_Å": {"O1–Ir(s)": [2.14], "C2–Ir(s)": [2.04], "O4–Ir(s)": [2.1]}, "own_bonds_Å": {"O1–C2": 1.29, "C2–H3": 1.11, "O4–H5": 0.98}, "bader_charge_e": -0.67, "bader_charges_e": {"O1": -1.06, "C2": 0.74, "H3": 0.06, "O4": -0.93, "H5": 0.53}, "work_function_eV": {"the_layer_alone": 4.04, "with_it": 3.99}, "wavenumbers_cm-1": "236i 155 187 240 372 399 431 595 711 825 947 1175 1244 2914 3584", "to_the_nearest_spectators_Å": ["O4–H(l) 2.58", "H3–H(l) 2.71", "O1–H(l) 2.92"], "structure_Å": "O1 0.00 0.00 1.90; C2 -1.24 0.36 1.80; H3 -1.85 0.29 2.73; O4 -1.06 2.26 1.91; H5 -0.17 2.32 2.31; Ir(s) 0.61 0.08 -0.15; Ir(s) -2.10 0.15 -0.03; Ir(s) -0.76 2.53 -0.15; H(l) -1.78 4.67 2.50; H(l) -3.47 -1.88 2.55; H(l) 2.55 1.32 2.39"}}, "notes": ["Some of the clean face's values are from a cell of another width.", "In RPBE the reactant lies above the free molecule at this structure, so barriers and rates from that state mean little there."], "doubts": ["The barrier to getting through the layer from the gas has no estimate here, and may be what limits this step."], "run_times": ["a search for a fragment's layers with the learned potential PET-MAD (230 atoms): 4,885 s on 16 vCPUs (AMD EPYC).", "anneals by molecular dynamics, and relaxations with a learned potential, and not DFT (180 atoms): 146 s on one shared H100.", "relaxations with a learned potential, and not DFT (180 atoms): 1 s on one shared H100.", "rev-vdW-DF2 relaxation of a slab in our DFT code, 4 runs (180 atoms): 257 to 403 s each on 16 vCPUs (AMD EPYC, Intel Xeon).", "a run of our DFT code that needed more memory, 3 runs (180 to 185 atoms): 338 to 532 s each on 16 vCPUs (AMD EPYC, Intel Xeon).", "rev-vdW-DF2 single point on a slab in our DFT code, with a search for lower electronic states, 3 runs (180 to 185 atoms): 832 to 957 s each on 32 vCPUs (AMD EPYC, Intel Xeon).", "a search for a fragment's poses with the learned potential PET-MAD (155 atoms): 1,364 s on 16 vCPUs (AMD EPYC).", "a search for a step's saddles with the learned potential PET-MAD, 2 runs (155 to 185 atoms): 1,140 to 3,833 s each on 16 vCPUs (AMD EPYC).", "a search for a fragment's poses among spectators with the learned potential PET-MAD (185 atoms): 731 s on 16 vCPUs (AMD EPYC).", "rev-vdW-DF2 search for a saddle and its ends in our DFT code, with the learned potential PET-MAD choosing the steps (185 atoms): 3,251 s on 16 vCPUs (Intel Xeon).", "r²SCAN+rVV10 single point on a slab in our DFT code, with a search for lower electronic states, 2 runs (180 to 185 atoms): 632 to 1,218 s each on 16 vCPUs (AMD EPYC, Intel Xeon).", "optB88-vdW single point on a slab in our DFT code, with a search for lower electronic states, 2 runs (180 to 185 atoms): 444 to 455 s each on 16 vCPUs (Intel Xeon).", "RPBE single point on a slab in our DFT code, with a search for lower electronic states, 2 runs (180 to 185 atoms): 209 to 559 s each on 16 vCPUs (AMD EPYC, Intel Xeon).", "rev-vdW-DF2 single point on a slab in our DFT code, with a search for lower electronic states (180 atoms): 213 s on 16 vCPUs (Intel Xeon).", "rev-vdW-DF2 force constants of an adsorbate by finite differences in our DFT code (185 atoms): 5,244 s on 16 vCPUs (Intel Xeon)."]}